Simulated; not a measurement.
{"material": "amorphous Sb₂₃As₁₇P₉Se₅₁", "nominal_atomic_percent": {"As": 17.0, "P": 9.0, "Sb": 23.0, "Se": 51.0}, "how_its_cells_were_made": "A learned potential (a NEP) cooled 6 melts of about 100 atoms (starting temperature 1200 K) at 0.7 K/ps, under 0.3 GPa, and another, PET-MAD, annealed them. VASP, in r²SCAN+rVV10 without spin, then relaxed each glass's atoms and volume at 0 K. The melts were cooled under a load, which was chosen to bring six trial glasses near their measured densities. So fast a quench leaves more disorder than a real glass has, and the composition may really crystallise or unmix.", "cell": "Number 6 of 6. One cell's values scatter about the glass's.", "atoms_in_the_cell": {"As": 17, "P": 9, "Sb": 24, "Se": 52}, "structure": {"method": "A learned potential's quench, last relaxed in r²SCAN+rVV10 by our DFT code.", "cubic_cell_side_angstrom": 14.273, "positions_angstrom": {"As": [[6.2, 11.64, 5.8], [7.2, 7.2, 9.23], [11.97, 10.43, 12.4], [13.8, 10.99, 1.91], [6.7, 10.03, 11.25], [3.29, 9.27, 1.15], [9.48, 7.05, 10.12], [11.64, 1.2, 7.08], [13.9, 1.57, 6.09], [8.39, 5.22, 12.94], [3.86, 6.62, 2.98], [0.7, 7.68, 12.28], [7.47, 4.56, 6.79], [8.37, 2.24, 7.15], [0.71, 4.69, 6.23], [6.01, 7.64, 11.37], [0.88, 1.65, 2.33]], "P": [[6.66, 4.88, 9.02], [6.5, 5.57, 14.23], [12.26, 8.62, 3.49], [7.47, 7.33, 13.25], [7.49, 5.76, 1.98], [1.63, 12.89, 13.84], [3.58, 6.73, 5.37], [1.17, 0.05, 12.23], [10.55, 9.92, 2.96]], "Sb": [[5.56, 13.16, 13.46], [11.0, 7.48, 7.89], [10.47, 12.78, 9.59], [10.01, 1.89, 5.0], [10.6, 6.6, 3.63], [10.5, 4.26, 0.22], [7.73, 0.7, 2.1], [0.98, 3.71, 10.17], [9.67, 12.35, 14.26], [14.18, 5.09, 2.56], [10.0, 10.32, 5.47], [4.53, 2.08, 11.8], [12.28, 1.76, 11.67], [4.08, 5.25, 8.74], [3.8, 10.43, 5.0], [0.54, 12.2, 5.44], [9.36, 4.37, 10.23], [6.67, 0.09, 6.07], [8.21, 1.46, 12.36], [2.97, 5.16, 14.0], [3.16, 0.8, 5.74], [2.05, 11.05, 11.88], [7.39, 10.68, 8.03], [14.06, 8.97, 9.19]], "Se": [[3.03, 13.39, 11.09], [10.28, 1.13, 10.11], [11.85, 6.26, 1.18], [9.05, 13.86, 4.25], [4.14, 4.69, 6.09], [6.78, 12.62, 1.47], [14.19, 13.21, 0.96], [5.32, 10.52, 13.13], [6.08, 1.94, 14.0], [12.93, 4.76, 4.89], [8.82, 3.98, 2.26], [12.85, 7.63, 11.06], [1.98, 3.43, 3.41], [1.38, 7.04, 5.73], [13.93, 1.55, 9.67], [5.35, 1.25, 4.21], [8.16, 13.06, 12.18], [2.05, 7.92, 10.29], [0.04, 11.37, 10.29], [13.35, 2.98, 1.35], [11.18, 9.9, 8.75], [9.89, 0.87, 0.63], [4.81, 8.21, 6.41], [11.6, 13.1, 7.19], [7.53, 10.62, 4.18], [12.66, 9.25, 5.61], [9.84, 4.36, 7.46], [8.02, 13.08, 8.69], [11.8, 12.82, 12.81], [0.54, 5.4, 13.16], [3.42, 13.08, 0.85], [0.81, 14.03, 7.27], [11.63, 11.93, 2.59], [13.55, 0.56, 3.97], [13.68, 9.7, 14.2], [9.18, 7.85, 5.98], [13.9, 5.15, 8.29], [3.1, 2.8, 8.85], [1.84, 8.43, 2.83], [4.53, 14.0, 7.62], [3.45, 7.69, 13.55], [8.65, 7.67, 2.15], [5.2, 10.61, 9.42], [2.65, 13.03, 4.1], [6.03, 5.23, 3.55], [6.56, 1.65, 10.27], [1.49, 2.09, 12.98], [2.14, 10.68, 6.94], [4.43, 4.75, 11.79], [9.88, 9.77, 13.24], [11.75, 4.34, 11.4], [5.24, 8.46, 2.37]]}}, "density": {"method": "The volume that VASP's r²SCAN+rVV10 gave after the learned potential's quench.", "known_error": "It was about 4% under the measured density in 32 chalcogenide glasses and films.", "g_per_cm3": 4.9}, "thermal_conductivity": {"method": "Calculated by the harmonic theory of Allen and Feldman, in r²SCAN+rVV10 without spin, by our plane-wave PAW DFT code. That relaxed the cell's atoms again at its volume, to 0.003 eV/Å, and found its force constants by perturbation theory, at 300 eV and Γ. They were interpolated to 4×4×4 wavevectors, with the long-ranged forces of the Born charges. A mode's diffusivity sums its couplings to the others by the heat flux, and we gave that sum's delta function a Gaussian's standard deviation of 0.37 meV, which is four spacings of the lower half of the modes. The modes have Bose–Einstein statistics, and the structure is frozen at every temperature. Anharmonicity, the long free paths of sound waves, any electrons' heat and a film's interfaces are left out.", "known_error": "It usually reads low, and it failed its check on changes. For about 35 chalcogenide glasses and films at room temperature, it gave a median of about 0.75 of the measured value, and 0.6 to 1.15 for eight in ten. Most bulk selenides read about 0.7, as did Ge₂Sb₂Te₅, the best-measured film, while one laboratory's films and two Te-rich glasses mostly read high. It followed the changes among bulk Ge–Ga–Se glasses, but among like tellurides it did worse than assuming none. Other temperatures are unchecked, and many such glasses soften or crystallise below 600 K.", "at_300_k_w_per_m_k": 0.172, "along_x_y_and_z_at_300_k_w_per_m_k": [0.177, 0.17, 0.17], "by_temperature_w_per_m_k": {"100 K": 0.156, "150 K": 0.165, "200 K": 0.169, "250 K": 0.171, "300 K": 0.172, "400 K": 0.173, "500 K": 0.174, "600 K": 0.174}}, "dielectric_response": {"method": "Perturbation theory in r²SCAN+rVV10 by our DFT code, on one shifted k-point, with the ions' part from the harmonic modes at Γ. One soft mode can dominate that part in a cell.", "known_error": "These weren't checked against measurements, and defect levels in a quenched cell's gap can inflate them. In 99 chalcogenide cells the electronic constant was a median 6% above that of a method in VASP, and the static one 9%. In this cell, the program warned that the k-points may be too few for this response.", "electronic_dielectric_constant": 11.5, "static_dielectric_constant": 24.5, "mean_born_charges_e": {"As": 1.18, "P": 0.59, "Sb": 3.16, "Se": -1.94}}, "run_times": ["r²SCAN+rVV10 relaxation, perturbation theory with a field and Allen–Feldman sums in our DFT code (102 atoms): 1,119 s on 16 vCPUs (AMD EPYC)."]}